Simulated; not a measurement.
{"formula": "Ra4NiRe2O12", "space_group": "R-3m", "property": "magnetic ordering temperature, exchange couplings and magnons", "method": {"name": "r²SCAN+U (U = 2.4 eV on Ni) fit to collinear orders' energies, with a classical Monte Carlo", "program": "The DFT code and UppASD 6.0.2", "known_error": "On oxides and fluorides with a U it was mostly too low, and came within a quarter of the measured ordering temperature for 7 of 9 in our first test but only 1 of 11 in a second, where it gave 0.1 to 2 times the measured one, and it was far too high for a ferromagnetic iodide."}, "notes": ["These values belong to the calculated collinear order, which may well not be the real one, and another order would have others.", "The couplings are from the energies of collinear orders, with the relaxed crystal held. 6 runs were made, in cells of up to 38 atoms. The k-meshes have 16 points.", "The model leaves out anisotropy, which can hold a collinear order against a small gain.", "The Curie–Weiss temperature is much rougher than an ordering temperature, and can have the wrong sign where couplings compete.", "A coupling's neighbours are the number of such pairs that an atom of its first site has, on average.", "With the same couplings, quantum spins S would have mean-field and Curie–Weiss temperatures (S + 1)/S times as large as these classical ones.", "With a U the couplings and magnons may still be too strong. Classical spins order too low, which can hide that in the temperature.", "The values leave out spin–orbit coupling.", "The remaining notes are on the crystal's structure and ground state.", "Nearly all the compounds of Ra from which the hull is built are copies of like elements' compounds, so a missing competing phase is likelier than usual.", "In our tests on oxides of divalent Mn or Ni, the gap in r²SCAN with a U was mostly too narrow, by up to 1.8 eV.", "r²SCAN+U can choose the wrong magnetic order, or give one to a crystal that really has none."], "caution": "Some of these results are doubtful; see the notes after them.", "structure": {"cell": {"a": 5.805, "c": 28.34}, "sites": [["Ra", "6c", 0, 0, 0.1303], ["Ra", "6c", 0, 0, 0.292], ["Ni", "3a", 0, 0, 0], ["Re", "6c", 0, 0, 0.4179], ["O", "18h", 0.1529, 0.8471, 0.4527], ["O", "18h", 0.1565, 0.8435, 0.6231]], "relaxed_in": "r²SCAN+U (U = 2.4 eV on Ni)", "starting_structure": "a guess, made by putting other elements into another crystal's structure, with its cell estimated from like compounds, by learned potentials and a fit to DFT's volumes"}, "values": {"curie_temperature_K": null, "mean_field_temperature_K": null, "curie_weiss_temperature_K": 0.68, "model_keeps_the_order": false, "magnon_bandwidth_meV": null, "mean_spins_with_what_they_induce_μB": {"Ni": 2.0}, "chief_couplings": [{"pair": "Ni–Ni", "distance_Å": 5.8, "neighbours": 6, "J_meV": 0.03}, {"pair": "Ni–Ni", "distance_Å": 10.02, "neighbours": 6, "J_meV": 0.0}]}, "ground_state": {"method": "r²SCAN+U", "program": "dft", "energy_above_hull_meV_per_atom": 0, "magnetic_order": "ferromagnetic", "kind_of_order_is_decided_in_this_method": false}, "notes_on_the_results": {"notes": ["They are fitted to E = −Σ J e·e over pairs of unit vectors, so a positive J favours parallel spins. There are 2 couplings, out to 10.0 Å, which take in those of longer bonds. The fit misses the energies by 0.00 meV per spin, where those energies span 0.12 meV per spin.", "All of one atom's couplings add up to: Ni +0.18 meV.", "Cooled in UppASD, the model ends in another collinear order, under 0.01 meV per spin below this order. That gain is 3.9% of the cooled state's energy. In that state the Ni–Ni pairs at 10.02 Å that are parallel in this order have a mean cosine of −1.00.", "In a classical Monte Carlo (UppASD) the cooled state orders at 0.43 K, against 0.71 K in mean field. Since that state isn't the collinear order that was calculated, neither of its temperatures is given as a value.", "The remaining notes are on the crystal's structure and ground state.", "The magnetic order is undecided, since the lowest states are too close to rank with confidence."]}, "run_times": {"this_property": ["r²SCAN+U single point, 4 runs (38 atoms, 16 k-points, spin-polarised): 24 to 91 s each on 16 vCPUs (Intel Xeon), summing to 3.9 min.", "r²SCAN+U single point, 2 runs (38 atoms, 16 k-points, spin-polarised): 65 to 94 s each on 4 vCPUs (Intel Xeon).", "UppASD, classical Heisenberg Monte Carlo temperature scan with the model's ground state (1 spin and 6 couplings per cell, supercells of some thousands of spins): 44 s on 16 vCPUs (AMD EPYC).", "Together these used 84 vCPU-minutes."]}}